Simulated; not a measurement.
{"formula": "Y4InC2Bi", "space_group": "P-6m2", "property": "plasma frequency and Fermi velocity", "method": {"name": "r²SCAN", "program": "The DFT code and BoltzTraP2 26.3.1", "known_error": "In our tests on 28 metals, its plasma frequencies missed the measured ones by 13% in the median and were mostly too high, most of all in the magnets Fe and FeSn, at 1.7 and 2.6 times the measured."}, "notes": ["BoltzTraP2 interpolated the bands from 600 irreducible k-points. The sums over the Fermi surface are at 300 K, without spin–orbit coupling. The plasma frequency is Drude's, unscreened. All electrons are taken to have one mean free path λ, which isn't calculated. Correlations that make electrons heavier are left out."], "values": {"plasma_frequency_eV": 3.96, "rms_fermi_velocity_1e5_m_per_s": 7.18, "resistivity_times_mean_free_path_1e-16_ohm_m2": 26.1, "lowest_plasma_frequency_eV": 0.3, "highest_plasma_frequency_eV": 4.84, "resistivity_times_mean_free_path_along_best_axis_1e-16_ohm_m2": 17.5, "resistivity_times_mean_free_path_along_worst_axis_1e-16_ohm_m2": null}, "structure": {"cell": {"a": 3.657, "c": 15.813}, "sites": [["Y", "2g", 0, 0, 0.3357], ["Y", "2h", "1/3", "2/3", 0.1665], ["In", "1a", 0, 0, 0], ["C", "2i", "2/3", "1/3", 0.2551], ["Bi", "1d", "1/3", "2/3", 0.5]], "relaxed_in": "r²SCAN", "starting_structure": "a calculated one from the Open Quantum Materials Database"}, "ground_state": {"method": "r²SCAN", "program": "dft", "energy_above_hull_meV_per_atom": 96, "magnetic_order": "none"}, "notes_on_the_results": {"notes": ["The plasma frequency is 4.84 eV in the ab plane and 0.30 along c, with a root mean square of 3.96. On their own k-mesh, these sums have 0.27 states per eV and atom at the Fermi level.", "The resistivity times λ is 17.5 × 10⁻¹⁶ Ω m² in the ab plane and 1300 along c, with a harmonic mean of 26.1. A product of over 999 isn't given as a value, since it is only rough, and the k-mesh's noise can make it far too low."]}, "run_times": {"this_property": ["r²SCAN single point with band energies, 2 runs (8 atoms, 363 k-points): 21 s (bands at 42 k-points) and 30 s (bands at 111 k-points) on 4 vCPUs (Intel Xeon).", "r²SCAN single point with band energies, 5 runs (8 atoms, 363 k-points): from 11 s (bands at 260 k-points) to 19 s (bands at 320 k-points) on 16 vCPUs (AMD EPYC), summing to 78 s.", "BoltzTraP2, band interpolation and Boltzmann transport, 4 runs (8 atoms, 4 bands): from 7 s (111 irreducible k-points) to 10 s (600 irreducible k-points) on 4 vCPUs (AMD EPYC), summing to 34 s.", "Together these used 26 vCPU-minutes."]}}